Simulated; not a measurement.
{"formula": "Ag3SnSe4", "space_group": "I-42m", "property": "relaxed structure and formation energy", "method": {"name": "r²SCAN+rVV10", "program": "dft"}, "notes": ["A learned potential took the relaxation's first steps, and DFT finished it. No distortion of lower symmetry was looked for, except any that an order of spins or orbitals brings, so the crystal may be unstable against one.", "The values with spin–orbit coupling rest on a further run, with no atom moved. All the others leave it out.", "The hull is built from a list of measured and predicted phases of these elements, in the same method. Most of those were relaxed by a learned potential and then loosely by DFT, which in a few left the potential's cell as it was.", "In our tests the cohesive energies of 22 transition metals missed by 0.4 eV per atom on average, and a compound carries its elements' errors in proportion.", "The states at the Fermi level are averaged over about 0.1 eV.", "A label such as Ag1 counts that element's sites, in the structure's order.", "The formation energy is relative to fcc Ag, grey Sn and trigonal Se.", "Our list of phases has no other structure of this formula, so none was compared."], "structure": {"cell": {"a": 5.968, "c": 11.992}, "sites": [["Ag", "2a", 0, 0, 0], ["Ag", "4d", 0, 0.5, 0.25], ["Sn", "2b", 0, 0, 0.5], ["Se", "8i", 0.2464, 0.2464, 0.3757]], "relaxed_in": "r²SCAN+rVV10", "before_relaxation": {"source": "a calculated one from the Alexandria database", "space_group": "I-42m", "cell": {"a": 6.063, "c": 12.195}, "sites": [["Ag", "2a", 0, 0, 0], ["Ag", "4d", 0, 0.5, 0.25], ["Sn", "2b", 0, 0, 0.5], ["Se", "8i", 0.2467, 0.2467, 0.3757]]}}, "values": {"formation_energy_eV_per_atom": -0.194, "energy_above_hull_meV_per_atom": 48, "cohesive_energy_eV_per_atom": 3.17, "band_gap_eV": 0.0, "states_at_fermi_level_per_eV_per_atom": 0.66, "unenhanced_sommerfeld_coefficient_mJ_per_K2_per_mol_of_atoms": 1.55, "density_g_per_cm3": 5.89, "volume_Å3_per_atom": 26.7, "magnetic_order": "none", "formation_energy_with_spin_orbit_eV_per_atom": -0.191, "band_gap_with_spin_orbit_eV": 0.0, "states_at_fermi_level_with_spin_orbit_per_eV_per_atom": 0.65, "dimensions_of_bonding": 3, "is_polar": false, "nearest_neighbours_Å": {"Sn–Se": 2.56, "Ag–Se": 2.59}, "neighbours": {"Ag1": "4 Se at 2.61 Å [AgSe₄ tetrahedron]", "Ag2": "4 Se at 2.59 Å [AgSe₄ tetrahedron]", "Sn": "4 Se at 2.56 Å [SnSe₄ tetrahedron]", "Se": "1 Sn at 2.56 Å and 3 Ag (2 at 2.59 and 1 at 2.61 Å)"}, "lowest_mixture_of_other_formulas": [{"formula": "Ag8SnSe6", "space_group": "Pmn2_1", "share_of_atoms": 0.625, "formation_energy_eV_per_atom": -0.191, "structure_is_from": "the Materials Project"}, {"formula": "SnSe2", "space_group": "P-3m1", "share_of_atoms": 0.25, "formation_energy_eV_per_atom": -0.443, "structure_is_from": "the Materials Project"}, {"formula": "AgSe2", "space_group": "Pa-3", "share_of_atoms": 0.125, "formation_energy_eV_per_atom": -0.088, "structure_is_by_analogy": true}], "energy_above_that_mixture_meV_per_atom": 48}, "notes_on_the_results": {"notes": ["Through its 4 Se, each Ag shares corners with 8 Ag (Ag–Se–Ag 109°) and 4 Sn. Through its 4 Se, Sn shares corners with 12 Ag.", "The relaxed crystal is itself among the listed phases, one from Alexandria.", "No lower state came from starting with parallel or opposed spins."], "on_the_method": {"known_error": "On compounds with a large volume per atom in our tests, it missed measured formation enthalpies by 0.06 eV per atom and volumes by 1.7% on average. Its competing phases and elements may have used any of our builds. Put on one zero, their energies agreed within 0.13 meV per atom in nine of ten, but about one magnetic run in fifty ended in another state."}}, "run_times": {"relaxation_and_ground_state": ["The learned potential PET-MAD, first guess at the structure, which DFT may not use (8 atoms): 11 s on 4 vCPUs (Intel Xeon).", "r²SCAN+rVV10 single point, 12 runs: from 6 s (8 atoms, 144 k-points, light settings) to 40 s (16 atoms, 72 k-points, spin-polarised, light settings) on 4 vCPUs, summing to 3.7 min.", "r²SCAN+rVV10 single point (16 atoms, 108 k-points, spin-polarised, light settings): 33 s on 16 vCPUs (Intel Xeon).", "r²SCAN+rVV10 relaxation (8 atoms, 200 k-points, 5 steps): 40 s on 4 vCPUs (Intel Xeon Platinum 8488C).", "r²SCAN+rVV10 single point with band energies (8 atoms, 200 k-points, bands at 112 k-points): 58 s on 4 vCPUs (Intel Xeon Platinum 8124M).", "r²SCAN+rVV10 single point with density of states (8 atoms, 5×5×5 k-mesh, 10×10×10 k-mesh for the density of states): 21 s on 4 vCPUs (Intel Xeon 6975P-C).", "r²SCAN+rVV10+SOC single point with density of states (8 atoms, 5×5×5 k-mesh, 10×10×10 k-mesh for the density of states): 51 s on 4 vCPUs (Intel Xeon 6975P-C).", "Together these used 36 vCPU-minutes."]}}